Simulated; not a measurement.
{"material": "ZrO2 with Ga on 3.12% of the cation sites and V on 3.12% of the cation sites, stress-free", "series": ["ZrO2 with 1 Ga on cation sites and 1 X on cation sites, in a cell of 32 formula units, stress-free: the element X changes", "Fluorite oxides with 1 Ga on cation sites and 1 V on cation sites, in a cell of 32 formula units, stress-free: the host changes", "ZrO2 with 1 X on cation sites and 1 V on cation sites, in a cell of 32 formula units, stress-free: the element X changes", "ZrO2 with n Ga on cation sites and n V on cation sites, in a cell of 32 formula units, stress-free: the number n changes"], "method": "Plane-wave PAW DFT in our DFT code, with static nuclei, in a neutral periodic cell of 32 formula units, Zr30GaVO64. Structures were searched with the learned potential PET-MAD, which also proposed the steps, and relaxed on r²SCAN+rVV10's forces at the k-point (¼, ¼, ¼). Values in r²SCAN, PBEsol and LDA are each relaxed again in that functional, on its own lattice, and HSE06's are single points on the r²SCAN+rVV10 structures. Energies, gaps and charges are taken on four k-points that include Γ, after a search for lower electronic states, which also tries spin in the main method, and in the others if the gap is narrow. A gap is between the last filled and the first empty level there, a defect's included. The smooth cutoff is centred at 570 eV, or 510 eV in HSE06. The cell's edges are free and its angles held. The polar phase's long axis is a, its polar and spacer layers alternate along b, and its polar axis is c. Space groups are those of the pure oxides. The starting state was tested for a plateau by relaxing its atoms further, towards 0.001 eV/Å, and then its cell if they moved, and any fall of over 0.5 meV per formula unit was kept. The reversed states and any minimum on a route weren't tested so. The cations are in one fixed quasi-random arrangement. Coordinations are Hoppe's effective ones, with their weighted bond lengths. The dopants' and vacancies' sites aren't searched again in the reversed state, so it can differ in energy. Uniform reversal is a climbing elastic band on which the rows of anions along c are held in step, as is the ions' net shift along a and b. The atoms are otherwise free. A barrier is its top over the starting state. That top wasn't tested for a second unstable direction, so a lower way may lie beside it. The polarisation is half the charge that a reversal moves along c, by Berry phases. Those phases, and the images' and the reversed state's energies, are at (¼, ¼, ¼). The steepest slope is the field along c at which the band's own path would run downhill throughout. Nothing is relaxed in a field, so it only estimates the intrinsic coercive field. Real films switch by nuclei and moving walls, at lower fields. The free path holds no atoms, and its barrier depends on the cell's size. It was searched with PET-MAD, on which its way between the saddles rests. The other methods have only the saddle that is highest in the main one.", "known_errors": ["The checks against measurements give mean differences, for r²SCAN+rVV10 unless another method is named. Our marks were set beforehand. A value's is in brackets, and changes between compositions or stresses have to be within 50% of their size, with 80% going the right way.", "The polarisation by the tetragonal route, against spontaneous ones inferred from Y-doped HfO2 films: 12% off on 3 values (mark 20%). This met our marks.", "That polarisation, against √3 times the remanent one of (111) HfO2 films with Ce, Y or Zr: 2.1 times as large on 5 values (mark 20%); the changes are 46% off; 2 of 2 go the right way. This missed our marks. A remanent value counts only the part of a film that is polar and switches.", "The steepest slope of a uniform reversal's energy against its polarisation, on the route where it's least, against the coercive fields along c of (111) HfO2 films with Ce, Y or Zr: 7.7 times as large on 5 values (mark 50%). This missed our marks. Films switch by nuclei and moving walls.", "Barriers have no measured values. Other dopants weren't checked, nor the effects of vacancies or strain.", "VASP's r²SCAN+rVV10 differs by 4% on 22 barriers (of 74 meV per formula unit on average).", "In undoped crystals, on 24 barriers (of 106 meV per formula unit on average), the differences from the RPA are 5% for r²SCAN+rVV10, 7% for r²SCAN, 5% for PBEsol, 9% for LDA and 12% for HSE06.", "The free path is searched twice, the second time harder, and the lower sound one is kept. ", "Our DFT code warns that the Berry phases' mesh is coarse, but 2×2×4 k-points changed 15 polarisations by 0.3% at most.", "Another quasi-random arrangement of the dopants changed 48 uniform barriers by 11% on average, and 37 meV per formula unit at most."], "starting_state": {"r²SCAN+rVV10": {"a_b_c_A": [5.288, 5.047, 5.073], "volume_per_cation_site_A3": 33.86, "by_element": {"Ga": {"coordination": 5.0, "bond_A": 1.99, "bader_charge_e": 2.01}, "Zr": {"coordination": 6.5, "bond_A": 2.137, "bader_charge_e": 2.69}, "V": {"coordination": 4.8, "bond_A": 1.841, "bader_charge_e": 2.36}, "O": {"coordination": 3.2, "bond_A": 2.117, "bader_charge_e": -1.33}}, "mean_anion_shifts_from_fluorite_A": {"tetragonal_along_a": 0.381, "polar_along_c": 0.248, "antipolar_along_c": 0.258}}, "gap_eV": {"r²SCAN+rVV10": 2.07, "HSE06": 3.23}}, "uniform_reversal": {"by the tetragonal structure": {"motion": "The threefold oxygens go back through their fluorite sites, and the same layers end polar.", "barrier_meV_per_formula_unit": {"r²SCAN+rVV10": 18.6, "r²SCAN": 17.0, "PBEsol": 20.1, "LDA": 21.2, "HSE06": 16.6}, "polarisation_uC_per_cm2": {"r²SCAN+rVV10": 46.1, "r²SCAN": 43.2, "PBEsol": 47.6, "LDA": 50.6}, "steepest_slope_as_a_field_there_and_back_MV_per_cm": {"r²SCAN+rVV10": [8.0, 6.6], "r²SCAN": [6.9, 5.4], "PBEsol": [7.7, 6.4], "LDA": [10.6, 9.7]}, "reversed_state's_energy_meV_per_formula_unit": {"r²SCAN+rVV10": 2.8, "r²SCAN": 2.7, "PBEsol": 2.7, "LDA": 3.2}, "r²SCAN+rVV10": {"tetragonal_minimum": "yes", "note": "A structure on the way lies below both polar states, so they're only metastable against it.", "anions'_mean_travel_against_the_cations_A": 0.5, "effective_charge_of_an_anion_over_that_travel_e": -1.95, "images": {"charge_switched_uC_per_cm2": [0.0, 6.4, 12.6, 19.3, 27.2, 35.6, 45.5, 56.0, 64.6, 72.1, 79.1, 85.7, 92.2], "energy_meV_per_formula_unit": [0.0, 4.0, 10.9, 13.9, 9.5, -1.9, -9.1, -0.3, 13.6, 18.9, 15.1, 7.3, 2.8], "largest_force_left_eV_per_A": 0.05}}, "top": {"r²SCAN+rVV10": {"a_b_c_A": [5.268, 5.074, 5.081], "volume_per_cation_site_A3": 33.95, "by_element": {"Ga": {"coordination": 4.1, "bond_A": 1.925, "bader_charge_e": 2.0}, "Zr": {"coordination": 6.2, "bond_A": 2.128, "bader_charge_e": 2.69}, "V": {"coordination": 4.0, "bond_A": 1.773, "bader_charge_e": 2.34}, "O": {"coordination": 3.0, "bond_A": 2.102, "bader_charge_e": -1.33}}, "mean_anion_shifts_from_fluorite_A": {"tetragonal_along_a": 0.344, "polar_along_c": -0.137, "antipolar_along_c": -0.124}}, "gap_eV": {"r²SCAN+rVV10": 2.54, "HSE06": 3.68}}}, "with the layers changing roles": {"motion": "The spacer layers turn polar as the polar ones turn into spacers. Halfway is the Pbcn structure, or the tetragonal one where the antipolar shift vanishes.", "barrier_meV_per_formula_unit": {"r²SCAN+rVV10": 18.1, "r²SCAN": 16.6, "PBEsol": 19.9, "LDA": 18.7, "HSE06": 18.1}, "polarisation_uC_per_cm2": {"r²SCAN+rVV10": 45.9, "r²SCAN": 43.0, "PBEsol": 47.4, "LDA": 50.3}, "steepest_slope_as_a_field_there_and_back_MV_per_cm": {"r²SCAN+rVV10": [6.2, 6.4], "r²SCAN": [5.7, 5.9], "PBEsol": [6.6, 6.1], "LDA": [6.7, 6.2]}, "reversed_state's_energy_meV_per_formula_unit": {"r²SCAN+rVV10": -1.0, "r²SCAN": -1.0, "PBEsol": -0.6, "LDA": -0.5}, "antipolar_shift_near_halfway_A": {"r²SCAN+rVV10": 0.03, "r²SCAN": 0.02, "PBEsol": 0.02, "LDA": 0.02}, "r²SCAN+rVV10": {"anions'_mean_travel_against_the_cations_A": 0.495, "effective_charge_of_an_anion_over_that_travel_e": -1.96, "images": {"charge_switched_uC_per_cm2": [0.0, 5.2, 10.5, 16.3, 21.8, 29.3, 36.8, 50.7, 58.2, 65.4, 69.8, 76.2, 81.9, 86.1, 91.8], "energy_meV_per_formula_unit": [0.0, 3.2, 10.0, 16.2, 18.1, 15.9, 10.5, 7.3, 11.6, 15.8, 16.5, 13.7, 7.6, 2.0, -1.0], "largest_force_left_eV_per_A": 0.08}}, "top": {"r²SCAN+rVV10": {"a_b_c_A": [5.266, 5.073, 5.074], "volume_per_cation_site_A3": 33.89, "by_element": {"Ga": {"coordination": 4.3, "bond_A": 1.936, "bader_charge_e": 2.0}, "Zr": {"coordination": 6.2, "bond_A": 2.128, "bader_charge_e": 2.69}, "V": {"coordination": 4.4, "bond_A": 1.812, "bader_charge_e": 2.36}, "O": {"coordination": 3.0, "bond_A": 2.105, "bader_charge_e": -1.33}}, "mean_anion_shifts_from_fluorite_A": {"tetragonal_along_a": 0.339, "polar_along_c": 0.123, "antipolar_along_c": 0.113}}, "gap_eV": {"r²SCAN+rVV10": 2.43, "HSE06": 3.58}}}, "across the cation planes": {"motion": "The threefold oxygens go on through a plane of cations, by the Pbcm structure. That moves charge the opposite way to the other two routes.", "barrier_meV_per_formula_unit": {"r²SCAN+rVV10": 124.5, "r²SCAN": 141.1, "PBEsol": 127.8, "LDA": 119.6, "HSE06": 163.1}, "polarisation_uC_per_cm2": {"r²SCAN+rVV10": 74.2, "r²SCAN": 76.3, "PBEsol": 73.3, "LDA": 72.4}, "steepest_slope_as_a_field_there_and_back_MV_per_cm": {"r²SCAN+rVV10": [11.8, 12.2], "r²SCAN": [12.7, 13.3], "PBEsol": [12.2, 12.5], "LDA": [12.6, 12.6]}, "reversed_state's_energy_meV_per_formula_unit": {"r²SCAN+rVV10": -0.8, "r²SCAN": -0.9, "PBEsol": -0.4, "LDA": -0.3}, "r²SCAN+rVV10": {"anions'_mean_travel_against_the_cations_A": 0.773, "effective_charge_of_an_anion_over_that_travel_e": -2.03, "images": {"charge_switched_uC_per_cm2": [0.0, 8.8, 20.7, 35.8, 54.0, 73.7, 94.9, 113.5, 128.1, 140.2, 148.3], "energy_meV_per_formula_unit": [0.0, 8.0, 34.6, 70.7, 106.5, 124.5, 104.8, 68.6, 33.4, 6.6, -0.8], "largest_force_left_eV_per_A": 0.04}}, "top": {"r²SCAN+rVV10": {"a_b_c_A": [5.271, 4.984, 4.989], "volume_per_cation_site_A3": 32.77, "by_element": {"Ga": {"coordination": 5.1, "bond_A": 1.996, "bader_charge_e": 2.0}, "Zr": {"coordination": 6.2, "bond_A": 2.128, "bader_charge_e": 2.67}, "V": {"coordination": 5.1, "bond_A": 1.872, "bader_charge_e": 2.34}, "O": {"coordination": 3.0, "bond_A": 2.097, "bader_charge_e": -1.32}}, "mean_anion_shifts_from_fluorite_A": {"tetragonal_along_a": 0.369, "polar_along_c": 0.62, "antipolar_along_c": 0.617}}, "gap_eV": {"r²SCAN+rVV10": 2.1, "HSE06": 3.19}}}}, "easiest_uniform_route": {"r²SCAN+rVV10": "with the layers changing roles or by the tetragonal structure (within 2 meV)", "r²SCAN": "with the layers changing roles or by the tetragonal structure (within 2 meV)", "PBEsol": "with the layers changing roles or by the tetragonal structure (within 2 meV)", "HSE06": "by the tetragonal structure or with the layers changing roles (within 2 meV)"}, "lowest_free_path_found": {"search": "PET-MAD relaxed 14 paths, towards 3 reversed states. The one that was kept, by its r²SCAN+rVV10 top, began as the route with the layers changing roles, taken as a moving front. It has 2 high summits in PET-MAD, of which r²SCAN+rVV10 refined 1.", "barrier_meV_per_formula_unit": {"r²SCAN+rVV10": 9.2, "r²SCAN": 8.7, "PBEsol": 11.1, "LDA": 8.8, "HSE06": 8.5}, "PET-MAD": {"deepest_well_on_the_way_under_both_polar_states_meV_per_formula_unit": 2}, "r²SCAN+rVV10": {"barrier_eV_per_cell": 0.29, "barrier_over_the_lowest_uniform_one": 0.51, "rows_of_oxygen_at_the_top": {"under a fifth of the way": 1, "on their way": 7, "over four fifths of the way": 8}}, "top": {"r²SCAN+rVV10": {"a_b_c_A": [5.266, 5.071, 5.08], "volume_per_cation_site_A3": 33.91, "by_element": {"Ga": {"coordination": 4.1, "bond_A": 1.901, "bader_charge_e": 2.0}, "Zr": {"coordination": 6.2, "bond_A": 2.129, "bader_charge_e": 2.69}, "V": {"coordination": 4.7, "bond_A": 1.82, "bader_charge_e": 2.37}, "O": {"coordination": 3.0, "bond_A": 2.104, "bader_charge_e": -1.33}}, "mean_anion_shifts_from_fluorite_A": {"tetragonal_along_a": 0.346, "polar_along_c": -0.13, "antipolar_along_c": 0.124}}, "gap_eV": {"r²SCAN+rVV10": 2.43, "HSE06": 3.6}}}, "changes": {"from": "ZrO2, stress-free", "the barrier to uniform reversal by the tetragonal structure, in meV per formula unit": {"r²SCAN+rVV10": -23.6, "r²SCAN": -23.8, "PBEsol": -21.4, "LDA": -17.8, "HSE06": -24.5, "methods_agree_on_the_sign": "yes"}, "the barrier to uniform reversal with the layers changing roles, in meV per formula unit": "Not compared, as the two cases' bands pass by different structures halfway.", "the barrier to uniform reversal across the cation planes, in meV per formula unit": {"r²SCAN+rVV10": -4.6, "r²SCAN": -1.3, "PBEsol": -7.0, "LDA": -11.1, "HSE06": -0.7, "methods_agree_on_the_sign": "too close to tell"}, "the barrier on the lowest free path found, in meV per formula unit": {"r²SCAN+rVV10": -33.0, "r²SCAN": -32.1, "PBEsol": -30.5, "LDA": -29.5, "HSE06": -32.4, "methods_agree_on_the_sign": "yes", "note": "The two paths lead to different reversed states, by different routes, which the methods can rank differently. The two paths differ in kind, as only one has its rows in step at its top."}, "the polarisation that reverses by the tetragonal structure, in μC/cm²": {"r²SCAN+rVV10": -7.6, "r²SCAN": -8.5, "PBEsol": -6.9, "LDA": -5.8, "methods_agree_on_the_sign": "yes"}, "the polarisation that reverses across the cation planes, in μC/cm²": {"r²SCAN+rVV10": 7.7, "r²SCAN": 8.5, "PBEsol": 7.1, "LDA": 6.3, "methods_agree_on_the_sign": "yes"}}, "r²SCAN+rVV10_structure_at_the_top_with_the_layers_changing_roles": {"cell_A": [[10.531, 0.0, 0.0], [0.0, 10.146, 0.0], [0.0, 0.0, 10.149]], "fractional_positions": {"Ga": "0.0086 0.0007 0.0109", "Zr": "0.0097 0.0071 0.5081; 0.9882 0.2429 0.2508; 0.9954 0.2458 0.7645; 0.0065 0.5051 0.0097; 0.0014 0.5064 0.5125; 0.9932 0.7535 0.2579; 0.9967 0.7576 0.7702; 0.2378 0.0117 0.2544; 0.2410 0.9947 0.7600; 0.2561 0.2454 0.0041; 0.2601 0.2425 0.5093; 0.2385 0.5032 0.7554; 0.2645 0.7468 0.0094; 0.2541 0.7394 0.4980; 0.5014 0.0059 0.0102; 0.5061 0.9982 0.5071; 0.5043 0.2471 0.2658; 0.4905 0.2478 0.7576; 0.5099 0.5122 0.0039; 0.5097 0.4953 0.5088; 0.5010 0.7492 0.2561; 0.4879 0.7442 0.7503; 0.7450 0.0038 0.2552; 0.7428 0.0063 0.7602; 0.7533 0.2480 0.0032; 0.7633 0.2463 0.5099; 0.7442 0.5045 0.2579; 0.7480 0.5085 0.7596; 0.7573 0.7557 0.0077; 0.7582 0.7498 0.5121", "V": "0.2253 0.5000 0.2628", "O": "0.1497 0.1547 0.1451; 0.1062 0.1413 0.3883; 0.1500 0.1336 0.6401; 0.0965 0.1218 0.8955; 0.0764 0.4048 0.1696; 0.1754 0.4010 0.3991; 0.0900 0.3867 0.6499; 0.1570 0.3817 0.9016; 0.1611 0.6321 0.1486; 0.0963 0.6371 0.3896; 0.1465 0.6352 0.6367; 0.1067 0.6291 0.8897; 0.0839 0.9000 0.1520; 0.1647 0.8923 0.4043; 0.0845 0.8941 0.6576; 0.1614 0.8740 0.8984; 0.3968 0.1408 0.1341; 0.3564 0.1060 0.3883; 0.3977 0.1152 0.6358; 0.3484 0.1153 0.8864; 0.3162 0.3991 0.1687; 0.4204 0.3447 0.4173; 0.3376 0.3597 0.6581; 0.4118 0.3597 0.9134; 0.4127 0.6434 0.1184; 0.3366 0.5989 0.3633; 0.3936 0.6133 0.6248; 0.3553 0.6150 0.8798; 0.3413 0.8822 0.1470; 0.4152 0.8436 0.4108; 0.3336 0.8562 0.6510; 0.4129 0.8632 0.8992; 0.6478 0.1359 0.1356; 0.6078 0.1252 0.3841; 0.6470 0.1326 0.6332; 0.5968 0.1386 0.8874; 0.5769 0.3958 0.1579; 0.6646 0.3811 0.4010; 0.5907 0.3885 0.6577; 0.6635 0.3985 0.9077; 0.6544 0.6344 0.1344; 0.5981 0.6244 0.3826; 0.6460 0.6312 0.6337; 0.6061 0.6431 0.8829; 0.5886 0.8939 0.1548; 0.6617 0.8837 0.4020; 0.5875 0.8868 0.6553; 0.6624 0.9012 0.9117; 0.8998 0.1072 0.1227; 0.8572 0.1184 0.3806; 0.9004 0.1222 0.6316; 0.8438 0.1378 0.8695; 0.8322 0.3545 0.1573; 0.9188 0.3603 0.4055; 0.8411 0.3680 0.6521; 0.9100 0.3718 0.9029; 0.9022 0.6169 0.1375; 0.8489 0.6175 0.3884; 0.8988 0.6234 0.6398; 0.8561 0.6292 0.8859; 0.8325 0.8516 0.1659; 0.9145 0.8632 0.4083; 0.8374 0.8640 0.6585; 0.9122 0.8794 0.9109"}}, "run_times": ["tighter r²SCAN+rVV10 relaxations of the phases in our DFT code, 12 runs (96 atoms): 47 to 88 s each on 8 vCPUs (AMD EPYC 9755).", "one route's r²SCAN+rVV10 relaxations and elastic bands in our DFT code, with starts and steps from PET-MAD, 3 runs (96 atoms): 866 to 1,383 s each on 8 vCPUs (AMD EPYC 9755).", "a search for paths with PET-MAD, and its r²SCAN+rVV10 saddles in our DFT code, 2 runs (96 atoms): 904 to 913 s each on 16 vCPUs (Intel Xeon 6975P-C).", "r²SCAN+rVV10 single points in our DFT code, with a search for lower electronic states and Bader charges (96 atoms): 1,889 s on 8 vCPUs (AMD EPYC 9755).", "the phases, bands and saddle relaxed again in r²SCAN, in our DFT code, with steps from PET-MAD (96 atoms): 1,921 s on 8 vCPUs (AMD EPYC 9755).", "tighter r²SCAN relaxations of the phases in our DFT code (96 atoms): 320 s on 8 vCPUs (AMD EPYC 9755).", "r²SCAN single points in our DFT code, with a search for lower electronic states (96 atoms): 657 s on 8 vCPUs (AMD EPYC 9755).", "the phases, bands and saddle relaxed again in PBEsol, in our DFT code, with steps from PET-MAD (96 atoms): 1,030 s on 8 vCPUs (AMD EPYC 9755).", "tighter PBEsol relaxations of the phases in our DFT code (96 atoms): 188 s on 8 vCPUs (AMD EPYC 9755).", "PBEsol single points in our DFT code, with a search for lower electronic states (96 atoms): 159 s on 8 vCPUs (AMD EPYC 9755).", "the phases, bands and saddle relaxed again in LDA, in our DFT code, with steps from PET-MAD (96 atoms): 1,313 s on 8 vCPUs (AMD EPYC 9755).", "tighter LDA relaxations of the phases in our DFT code (96 atoms): 120 s on 8 vCPUs (AMD EPYC 9755).", "LDA single points in our DFT code, with a search for lower electronic states (96 atoms): 142 s on 8 vCPUs (AMD EPYC 9755).", "HSE06 single points in our DFT code, with a search for lower electronic states (96 atoms): 56 s on one H100.", "r²SCAN+rVV10 single points in our DFT code, with a search for lower electronic states and Berry phases (96 atoms): 2,383 s on 8 vCPUs (AMD EPYC 9755).", "r²SCAN single points in our DFT code, with a search for lower electronic states and Berry phases (96 atoms): 1,773 s on 8 vCPUs (AMD EPYC 9755).", "PBEsol single points in our DFT code, with a search for lower electronic states and Berry phases (96 atoms): 528 s on 8 vCPUs (AMD EPYC 9755).", "LDA single points in our DFT code, with a search for lower electronic states and Berry phases (96 atoms): 563 s on 8 vCPUs (AMD EPYC 9755).", "r²SCAN+rVV10 single points in our DFT code, with a search for lower electronic states, 2 runs (96 atoms): 194 to 259 s each on 8 vCPUs (AMD EPYC 9755)."]}